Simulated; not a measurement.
{"formula": "Cs2AgBr7", "space_group": "I4/mmm", "property": "spin–orbit splittings at the band edges", "method": {"name": "r²SCAN with spin–orbit coupling", "program": "dft", "known_error": "In our tests on 11 semiconductors with no atom heavier than tellurium, r²SCAN's split-off energies were typically 5% under the measured ones (in Carrier and Wei, arXiv:cond-mat/0403409), while its gaps are usually too narrow, and its spin splittings have had only one test against measurement (Sakano et al., arXiv:1205.3005)."}, "notes": ["The bands, and so the gap, were made self-consistent with spin–orbit coupling, with no atom moved.", "The crystal has an inversion, which with time reversal keeps every level twofold, so no band's spins are split.", "Coordinates of k are in the reciprocal axes of the conventional cell.", "The remaining notes are on the crystal's structure and ground state.", "r²SCAN+rVV10 puts Cu's and Ag's filled d levels too high, so such a compound's gap is typically 1 to 2 eV too narrow, and can close."], "caution": "Some of these results are doubtful; see the notes after them.", "structure": {"cell": {"a": 7.649, "c": 11.749}, "sites": [["Cs", "4d", 0, 0.5, 0.25], ["Ag", "2a", 0, 0, 0], ["Br", "2b", 0, 0, 0.5], ["Br", "4e", 0, 0, 0.2143], ["Br", "8h", 0.2556, 0.2556, 0]], "relaxed_in": "r²SCAN+rVV10", "starting_structure": "a calculated one from the Alexandria database"}, "values": {"r²SCAN_gap_without_the_coupling_eV": 0.23, "r²SCAN_gap_with_the_coupling_eV": 0.14, "valence_top_at": "near k = (0, 0, 0.5)", "conduction_bottom_at": "Γ", "valence_spin_splitting_meV": 0, "valence_spin_splitting_coefficient_α_eV_Å": 0, "conduction_spin_splitting_meV": 0, "conduction_spin_splitting_coefficient_α_eV_Å": 0}, "ground_state": {"method": "r²SCAN+rVV10", "program": "dft", "energy_above_hull_meV_per_atom": 60, "magnetic_order": "none"}, "notes_on_the_results": {"notes": ["In so narrow a gap the coupling may have inverted the bands, which this calculation doesn't check.", "Without the coupling, neither edge is a threefold level that lies clear of the other bands, so no split-off energy is given."]}, "run_times": {"this_property": ["r²SCAN single point, 2 runs (10 atoms): 7 s (3×3×3 k-mesh) and 13 s (5×5×5 k-mesh) on 4 vCPUs (Intel Xeon).", "r²SCAN single point with band energies (10 atoms, 75 k-points, bands at 60 k-points): 7 s on 16 vCPUs (Intel Xeon).", "r²SCAN single point with band energies, 2 runs (10 atoms, 75 k-points): 14 s (bands at 13 k-points) and 16 s (bands at 29 k-points) on 4 vCPUs (Intel Xeon).", "r²SCAN+SOC single point with band energies (10 atoms, 75 k-points, with a search for the band edges over many further k-points): 8 s on 16 vCPUs (AMD EPYC).", "Together these used 7.3 vCPU-minutes."]}}